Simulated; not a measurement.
{"series": "Ions by the loss of O from Cr(O)X2, in the gas", "what_changes": "the ligand X", "about": "These values are gathered from the members' own records, and the series may have further members that aren't given here. A pair of members is compared in the methods that have both. The methods disagree on it if two put it in opposite orders, each by more than any stated margin, and it's otherwise too close to tell if one is within that margin. Signs are counted likewise. A percentage is null where the mean size is within the margin. Agreement between methods doesn't show that they're right.", "quantities": [{"quantity": "the threshold at 0 K of dissociative attachment, with the electron on what is lost, in eV", "methods_and_checks": ["A threshold is the least energy that an electron has to bring for the parts at rest, with no barrier or resonance calculated, and a negative one means that the step gives out energy. Single points in PySCF, in a triple-zeta basis with diffuse functions (quadruple zeta for CCSD(T)), on ωB97X-D3(BJ) structures, with a shared spin–orbit shift and, unless the value is vertical, zero-point energy. A member may never have been made. Each ion has the lowest form that any start reached. Other isomers weren't searched for, and may lie lower. Thresholds of attachment aren't checked against measurements."], "members": [{"member": "e⁻ + CrOF2 → CrF2 + O⁻ (X = F)", "note": "ωB97M-V is 0.66 eV from CCSD(T) for this value, so the main value is unsure. CCSD(T) is unsure, since its triples move it by 1.12 eV for this value. Its own record has more doubts.", "ωB97M-V": 3.11, "PBE0-D3(BJ)": 3.25, "r²SCAN-D4": 3.91, "B2GP-PLYP-D3(BJ)": 3.26, "CCSD(T)": 3.76}, {"member": "e⁻ + CrOCl2 → CrCl2 + O⁻ (X = Cl)", "note": "ωB97M-V is 0.71 eV from CCSD(T) for this value, so the main value is unsure. CCSD(T) is unsure, since its triples move it by 1.21 eV for this value. Its own record has more doubts.", "ωB97M-V": 2.91, "PBE0-D3(BJ)": 3.09, "r²SCAN-D4": 3.76, "B2GP-PLYP-D3(BJ)": 3.42, "CCSD(T)": 3.62}, {"member": "e⁻ + CrOBr2 → CrBr2 + O⁻ (X = Br)", "note": "ωB97M-V is 0.73 eV from CCSD(T) for this value, so the main value is unsure. CCSD(T) is unsure, since its triples move it by 1.21 eV for this value. Its own record has more doubts.", "ωB97M-V": 2.86, "PBE0-D3(BJ)": 3.05, "r²SCAN-D4": 3.72, "B2GP-PLYP-D3(BJ)": 3.5, "CCSD(T)": 3.59}], "agreement": {"margin": 0.05, "all methods": {"on_each_member's_sign": {"agree": 3, "disagree": 0}, "on_each_pair's_order": {"agree": 0, "disagree": 2, "too_close_to_tell": 1}}, "PBE0-D3(BJ) against ωB97M-V": {"on_each_member's_sign": {"agree": 3, "disagree": 0}, "on_each_pair's_order": {"agree": 2, "disagree": 0, "too_close_to_tell": 1}, "mean_difference": 0.17, "mean_absolute_difference_as_percent_of_the_mean_size": 5.7, "mean_absolute_difference_in_changes_between_members_as_percent_of_their_mean_size": 20.0}, "r²SCAN-D4 against ωB97M-V": {"on_each_member's_sign": {"agree": 3, "disagree": 0}, "on_each_pair's_order": {"agree": 2, "disagree": 0, "too_close_to_tell": 1}, "mean_difference": 0.837, "mean_absolute_difference_as_percent_of_the_mean_size": 28.3, "mean_absolute_difference_in_changes_between_members_as_percent_of_their_mean_size": 24.0}, "B2GP-PLYP-D3(BJ) against ωB97M-V": {"on_each_member's_sign": {"agree": 3, "disagree": 0}, "on_each_pair's_order": {"agree": 0, "disagree": 2, "too_close_to_tell": 1}, "mean_difference": 0.433, "mean_absolute_difference_as_percent_of_the_mean_size": 14.6, "mean_absolute_difference_in_changes_between_members_as_percent_of_their_mean_size": 196.0}, "CCSD(T) against ωB97M-V": {"on_each_member's_sign": {"agree": 3, "disagree": 0}, "on_each_pair's_order": {"agree": 2, "disagree": 0, "too_close_to_tell": 1}, "mean_difference": 0.697, "mean_absolute_difference_as_percent_of_the_mean_size": 23.5, "mean_absolute_difference_in_changes_between_members_as_percent_of_their_mean_size": 32.0}}}, {"quantity": "the threshold at 0 K of dissociative ionisation, in eV", "methods_and_checks": ["A threshold is the least energy that an electron has to bring for the parts at rest, with no barrier or resonance calculated, and a negative one means that the step gives out energy. Single points in PySCF, in a triple-zeta basis with diffuse functions (quadruple zeta for CCSD(T)), on ωB97X-D3(BJ) structures, with a shared spin–orbit shift and, unless the value is vertical, zero-point energy. A member may never have been made. Each ion has the lowest form that any start reached. Other isomers weren't searched for, and may lie lower. The check that follows covers only the members that are marked as within it. On 16 measured thresholds of dissociative ionisation (of halomethanes, three hydrides and three carbonyls), ωB97M-V is off by a mean of 0.25 eV (2.1%), which passes the limit of 3% that was set beforehand, as do its trends."], "members": [{"member": "e⁻ + CrOF2 → CrF2⁺ + O + 2 e⁻ (X = F)", "note": "ωB97M-V is 0.66 eV from CCSD(T) for this value, so the main value is unsure. CCSD(T) is unsure, since its triples move it by 1.00 eV for this value. Its own record has more doubts.", "ωB97M-V": 14.32, "PBE0-D3(BJ)": 14.37, "r²SCAN-D4": 15.03, "B2GP-PLYP-D3(BJ)": 14.44, "CCSD(T)": 14.98}, {"member": "e⁻ + CrOCl2 → CrCl2⁺ + O + 2 e⁻ (X = Cl)", "note": "ωB97M-V is 0.47 eV from CCSD(T) for this value, so the main value is unsure. CCSD(T) is unsure, since its triples move it by 0.82 eV for this value. Its own record has more doubts.", "ωB97M-V": 14.19, "PBE0-D3(BJ)": 14.12, "r²SCAN-D4": 14.58, "B2GP-PLYP-D3(BJ)": 14.45, "CCSD(T)": 14.66}, {"member": "e⁻ + CrOBr2 → CrBr2⁺ + O + 2 e⁻ (X = Br)", "note": "ωB97M-V is 0.45 eV from CCSD(T) for this value, so the main value is unsure. CCSD(T) is unsure, since its triples move it by 0.83 eV for this value. Its own record has more doubts.", "ωB97M-V": 13.9, "PBE0-D3(BJ)": 13.76, "r²SCAN-D4": 14.22, "B2GP-PLYP-D3(BJ)": 14.13, "CCSD(T)": 14.35}], "agreement": {"margin": 0.05, "all methods": {"on_each_member's_sign": {"agree": 3, "disagree": 0}, "on_each_pair's_order": {"agree": 2, "disagree": 0, "too_close_to_tell": 1}}, "PBE0-D3(BJ) against ωB97M-V": {"on_each_member's_sign": {"agree": 3, "disagree": 0}, "on_each_pair's_order": {"agree": 3, "disagree": 0}, "mean_difference": -0.0533, "mean_absolute_difference_as_percent_of_the_mean_size": 0.6, "mean_absolute_difference_in_changes_between_members_as_percent_of_their_mean_size": 45.2}, "r²SCAN-D4 against ωB97M-V": {"on_each_member's_sign": {"agree": 3, "disagree": 0}, "on_each_pair's_order": {"agree": 3, "disagree": 0}, "mean_difference": 0.473, "mean_absolute_difference_as_percent_of_the_mean_size": 3.3, "mean_absolute_difference_in_changes_between_members_as_percent_of_their_mean_size": 92.9}, "B2GP-PLYP-D3(BJ) against ωB97M-V": {"on_each_member's_sign": {"agree": 3, "disagree": 0}, "on_each_pair's_order": {"agree": 2, "disagree": 0, "too_close_to_tell": 1}, "mean_difference": 0.203, "mean_absolute_difference_as_percent_of_the_mean_size": 1.4, "mean_absolute_difference_in_changes_between_members_as_percent_of_their_mean_size": 33.3}, "CCSD(T) against ωB97M-V": {"on_each_member's_sign": {"agree": 3, "disagree": 0}, "on_each_pair's_order": {"agree": 3, "disagree": 0}, "mean_difference": 0.527, "mean_absolute_difference_as_percent_of_the_mean_size": 3.7, "mean_absolute_difference_in_changes_between_members_as_percent_of_their_mean_size": 50.0}}}, {"quantity": "the threshold at 0 K of dissociative attachment, with the electron on what remains, in eV", "methods_and_checks": ["A threshold is the least energy that an electron has to bring for the parts at rest, with no barrier or resonance calculated, and a negative one means that the step gives out energy. Single points in PySCF, in a triple-zeta basis with diffuse functions (quadruple zeta for CCSD(T)), on ωB97X-D3(BJ) structures, with a shared spin–orbit shift and, unless the value is vertical, zero-point energy. A member may never have been made. Each ion has the lowest form that any start reached. Other isomers weren't searched for, and may lie lower. Thresholds of attachment aren't checked against measurements."], "members": [{"member": "e⁻ + CrOF2 → CrF2⁻ + O (X = F)", "note": "ωB97M-V is 0.54 eV from CCSD(T) for this value, so the main value is unsure. CCSD(T) is unsure, since its triples move it by 1.32 eV for this value. Its own record has more doubts.", "ωB97M-V": 3.04, "PBE0-D3(BJ)": 2.97, "r²SCAN-D4": 3.8, "B2GP-PLYP-D3(BJ)": 3.01, "CCSD(T)": 3.58}, {"member": "e⁻ + CrOCl2 → CrCl2⁻ + O (X = Cl)", "note": "ωB97M-V is 0.67 eV from CCSD(T) for this value, so the main value is unsure. CCSD(T) is unsure, since its triples move it by 1.38 eV for this value. Its own record has more doubts.", "ωB97M-V": 1.84, "PBE0-D3(BJ)": 1.87, "r²SCAN-D4": 2.7, "B2GP-PLYP-D3(BJ)": 2.2, "CCSD(T)": 2.51}, {"member": "e⁻ + CrOBr2 → CrBr2⁻ + O (X = Br)", "note": "ωB97M-V is 0.69 eV from CCSD(T) for this value, so the main value is unsure. CCSD(T) is unsure, since its triples move it by 1.40 eV for this value. Its own record has more doubts.", "ωB97M-V": 1.58, "PBE0-D3(BJ)": 1.65, "r²SCAN-D4": 2.49, "B2GP-PLYP-D3(BJ)": 2.07, "CCSD(T)": 2.27}], "agreement": {"margin": 0.05, "all methods": {"on_each_member's_sign": {"agree": 3, "disagree": 0}, "on_each_pair's_order": {"agree": 3, "disagree": 0}}, "PBE0-D3(BJ) against ωB97M-V": {"on_each_member's_sign": {"agree": 3, "disagree": 0}, "on_each_pair's_order": {"agree": 3, "disagree": 0}, "mean_difference": 0.01, "mean_absolute_difference_as_percent_of_the_mean_size": 2.6, "mean_absolute_difference_in_changes_between_members_as_percent_of_their_mean_size": 9.6}, "r²SCAN-D4 against ωB97M-V": {"on_each_member's_sign": {"agree": 3, "disagree": 0}, "on_each_pair's_order": {"agree": 3, "disagree": 0}, "mean_difference": 0.843, "mean_absolute_difference_as_percent_of_the_mean_size": 39.2, "mean_absolute_difference_in_changes_between_members_as_percent_of_their_mean_size": 10.3}, "B2GP-PLYP-D3(BJ) against ωB97M-V": {"on_each_member's_sign": {"agree": 3, "disagree": 0}, "on_each_pair's_order": {"agree": 3, "disagree": 0}, "mean_difference": 0.273, "mean_absolute_difference_as_percent_of_the_mean_size": 13.6, "mean_absolute_difference_in_changes_between_members_as_percent_of_their_mean_size": 35.6}, "CCSD(T) against ωB97M-V": {"on_each_member's_sign": {"agree": 3, "disagree": 0}, "on_each_pair's_order": {"agree": 3, "disagree": 0}, "mean_difference": 0.633, "mean_absolute_difference_as_percent_of_the_mean_size": 29.4, "mean_absolute_difference_in_changes_between_members_as_percent_of_their_mean_size": 10.3}}}]}